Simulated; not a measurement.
{"formula": "Rb2W2O3(O2)4·3H2O", "space_group": "P-1", "property": "refractive index and optical absorption", "method": {"name": "r²SCAN by independent particles, moved to HSE06's gap, without excitons, local fields, phonons or spin–orbit coupling", "program": "dft", "known_error": "In our tests on 54 crystals with direct gaps over 1.2 eV, it missed the refractive index measured below the gap by 3% on average, while Abbe numbers were about a quarter too high, and absorption near the edge was often only half the measured."}, "notes": ["If p, d or f levels of W form a band edge, spin–orbit coupling mixes them, which can brighten a weak or forbidden transition, though not one that parity forbids, and can shrink the spread between polarisations.", "The onsets share the error of HSE06's gap. In our tests on 35 oxides of early transition metals to which it gave over 4 eV, HSE06's gap was always wider than the measured one, mostly an edge of absorption, by 1.0 eV on average.", "Coordinates of k are in the reciprocal axes of the conventional cell.", "The remaining notes are on the crystal's structure and ground state.", "In a wide-gap oxide of Ti, V, Nb, Ta, Mo or W, the gap in r²SCAN is typically 0 to 15% below the measured edge of absorption, by our tests."], "caution": "Some of these results are doubtful; see the notes after them.", "structure": {"cell": {"a": 6.384, "b": 8.019, "c": 12.364, "alpha": 104.76, "beta": 92.66, "gamma": 104.47}, "sites": [["Rb", "2i", 0.0967, 0.2635, 0.0397], ["Rb", "2i", 0.2141, 0.2316, 0.3607], ["W", "2i", 0.1852, 0.7014, 0.3739], ["W", "2i", 0.4477, 0.8806, 0.1556], ["O", "2i", 0.0273, 0.163, 0.6533], ["O", "2i", 0.1071, 0.5112, 0.2634], ["O", "2i", 0.1063, 0.2893, 0.5863], ["O", "2i", 0.2157, 0.5952, 0.4965], ["O", "2i", 0.2529, 0.6413, 0.0897], ["O", "2i", 0.2742, 0.012, 0.1462], ["O", "2i", 0.2745, 0.962, 0.5255], ["O", "2i", 0.2783, 0.9396, 0.7701], ["O", "2i", 0.2913, 0.9908, 0.8942], ["O", "2i", 0.3208, 0.3027, 0.8355], ["O", "2i", 0.3749, 0.7152, 0.0063], ["O", "2i", 0.3933, 0.8538, 0.3065], ["O", "2i", 0.4263, 0.6625, 0.4564], ["O", "2i", 0.4217, 0.5937, 0.7456], ["H", "2i", 0.1676, 0.0161, 0.5631], ["H", "2i", 0.2058, 0.2442, 0.7716], ["H", "2i", 0.3313, 0.5118, 0.6782], ["H", "2i", 0.3491, 0.6875, 0.7687], ["H", "2i", 0.3831, 0.4217, 0.8253], ["H", "2i", 0.4034, 0.0049, 0.5818]], "relaxed_in": "r²SCAN", "starting_structure": "a calculated one from the Materials Project"}, "values": {"refractive_index_at_long_wavelengths": 1.73, "electronic_permittivity": 2.98, "refractive_index_at_589_nm": 1.75, "refractive_index_at_589_nm_by_polarisation": {"at 30° from b": 1.72, "at 49° from c": 1.76, "at 41° from c": 1.78}, "birefringence_at_long_wavelengths": 0.053, "birefringence_at_589_nm": 0.057, "abbe_number": 40, "onset_of_direct_absorption_at_1_per_μm_eV": 4.85, "onset_above_band_gap_eV": 0.02, "onset_of_direct_absorption_at_10_per_μm_eV": 5.03, "direct_absorption_at_589_nm_per_μm": 0, "efficiency_of_an_ideal_solar_cell_0.5_μm_thick_by_direct_absorption_percent": 0.0}, "ground_state": {"method": "r²SCAN", "program": "dft", "energy_above_hull_meV_per_atom": 133, "magnetic_order": "none"}, "notes_on_the_results": {"notes": ["Every transition is moved up by 1.29 eV, which makes the least direct gap 4.85 eV, as in HSE06. That is also its band gap, to within 0.02 eV.", "The transition across r²SCAN's least direct gap, at the zone-boundary point k = (0, 0.5, 0), is forbidden or nearly so: its Kane energy 2|p|²/m is under 0.01 eV. The first transition at that point whose mean Kane energy is 1 eV or more lies 2.89 eV higher.", "Some polarisation reaches 1 per μm at 4.85 eV, and at 5.06 eV all of them do, a spread of 0.21 eV. The first polarisation lies at 62° from c and the last at 38° from b, 83° apart. In between, the strongest absorption falls back to 0.68 per μm, at 4.96 eV.", "Up to 12 eV, the mean ε₂, smoothed by 0.1 eV, has 7 peaks, of which the lowest in energy and the most prominent are 1.1 at 5.2 eV, 1.2 at 6.8 eV, 4.4 at 7.9 eV and 4.4 at 11.0 eV.", "Spin–orbit coupling, which is left out, narrows the least direct gap by 0.06 eV, and may move the onsets by as much."]}, "run_times": {"this_property": ["HSE06 single point with band energies (48 atoms, 12 k-points, bands at 8 k-points): 70 s on 16 vCPUs (Intel Xeon 6975P-C).", "r²SCAN single point with independent-particle optics (48 atoms, 32 k-points, 288 bands, k·p interpolation between the k-points): 55 s on 16 vCPUs (AMD EPYC).", "r²SCAN single point with independent-particle optics (48 atoms, 32 k-points, 1 k-point for the optics, 98 empty bands): 32 s on 16 vCPUs (AMD EPYC).", "Together these used 42 vCPU-minutes."]}}